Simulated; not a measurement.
{"formula": "CrBr3", "space_group": "R-3", "property": "relaxed structure and ground state", "method": {"name": "optB88-vdW", "program": "VASP 6.6.1", "in_general": "The crystal is relaxed with density functional theory in VASP, a plane-wave PAW code, using optB88-vdW, a nonlocal van der Waals functional, with spin. DFT starts from a learned potential's guess (PET-MAD or PET-OMat) where that lies near the starting structure, and from the starting structure too where the guess goes far. A few collinear magnetic orders are tried wherever a moment survives, and the relaxation keeps the starting symmetry unless such an order lowers it. All this is at 0 K, for perfectly ordered crystals, without zero-point energy, spin–orbit coupling or a Hubbard U. VASP gives the energies, forces and stresses, and our own optimiser moves the atoms and the cell, with the stress corrected for the finite cutoff.", "caveats": ["This functional's exchange is a GGA's, which makes a magnetic insulator's gap far too narrow, or closes it. In our test rev-vdW-DF2 gave NiCl₂ 1.0 eV, where HSE06 gave 4.2.", "It is sometimes given in P3, a subgroup of this structure's R-3."]}, "notes": ["This functional's exchange is a GGA's, which makes a magnetic insulator's gap far too narrow, or closes it. In our test rev-vdW-DF2 gave NiCl₂ 1.0 eV, where HSE06 gave 4.2."], "caution": "Some of these results are doubtful; see the notes after them.", "structure": {"cell": {"a": 6.362, "c": 18.302}, "sites": [["Cr", "6c", 0, 0, 0.1664], ["Br", "18f", -0.0183, 0.316, 0.088]], "relaxed_in": "optB88-vdW", "starting_structure": "a measured one from the Crystallography Open Database", "before_relaxation": {"space_group": "R-3", "cell": {"a": 6.26, "c": 18.2}, "sites": [["Cr", "6c", 0, 0, 0.1667], ["Br", "18f", 0, 0.3333, 0.0887]]}}, "values": {"volume_Å3_per_atom": 26.73, "density_g_per_cm3": 4.53, "formation_energy_eV_per_atom": -0.836, "band_gap_eV": 1.38, "least_direct_gap_eV": 1.45, "magnetic_order": "ferromagnetic", "net_spin_moment_μB_per_formula_unit": 3.0, "largest_atomic_spin_moment_μB": 2.81}, "measured": ["Measured at an unlisted temperature: a = 6.260 Å and c = 18.200 Å (Kongelige Norske Videnskapers Selskab, Forhandlinger 5, 42, 1932; COD 1010151). Cells that old were often given in kX units, and so may be 0.2% too short. The relaxed volume is 3.9% larger. In the measured cell, the relaxed fractional coordinates put every atom within 0.12 Å of its measured place."], "notes_on_the_results": {"notes": ["Relaxed CrBr₃: space group R-3, 8 atoms in the primitive cell, 26.73 Å³ per atom, 4.53 g/cm³", "Neighbours: Cr has 6 Br at 2.52 Å [CrBr₆ octahedron, angles 86 to 93°]. Br has 2 Cr at 2.52 Å (94° apart). The shortest Cr–Cr distance is 3.67 Å.", "The strongest bonds, judged by their lengths, form layers, and the shortest contact between those is Br–Br at 3.83 Å.", "DFT ends in this structure both from the starting structure and from a learned potential's guess.", "Formation energy: −0.836 eV per atom, from antiferromagnetic bcc Cr (space group Im-3m) and solid Br₂ (space group Cmce).", "Magnetism: undecided, since the lowest states are too close to rank with confidence. One has opposed spins and no net moment, and the results here are for another, which is ferromagnetic, with a net moment of 3.00 μB per formula unit (μ₀M = 0.327 T). The moments within atomic spheres, whose radii are about 0.4 of each atom's shortest bond and so grow with it, are Cr 2.81, Br −0.03 μB.", "This is the lowest state found from ten collinear starts. On the structure relaxed from parallel spins, rougher runs with fewer k-points give the states these energies in meV per Cr, by the share of Cr–Cr pairs that are opposed: parallel, 0; none at 3.67 Å and half at 6.09 Å, +0.8; none at 3.67 Å and all at 6.09 Å, +2.0; 1/3 at 3.67 Å and none at 6.09 Å, +6.5; all at 3.67 Å and all at 6.09 Å, +14.8. With each relaxed and with the full k-points, the best other state of short period lies 2.0 meV per Cr higher. An order that turns over less often, as with two layers up and two down, or unevenly, as with one spin in four, lies closer to parallel spins, at +0.9 meV per Cr with the full k-points, but isn't counted as the best other state. The gap depends on the order: in optB88-vdW and on the same k-points, the other state, with opposed spins and no net moment, has a gap that is 0.08 eV wider. In the rougher runs, an opposed order at +6.5 meV per Cr has a gap in optB88-vdW that is 0.20 eV wider than parallel spins'. The list leaves out further states, from +6.8 up.", "Band gap (optB88-vdW): 1.38 eV, indirect, from the zone-boundary point k = (0.5, 0, 0.5) to a point near k = (0.16, 0.34, 0.96). Both edges belong to the majority spin. The least direct gap within one spin is 1.45 eV, at a point near k = (0.33, 0.13, 0.93). Here k is in the reciprocal axes of the conventional cell."]}, "run_times": {"this_calculation": ["VASP, optB88-vdW single point, 7 runs (8 atoms, light settings): from 17 s (25 k-points) to 55 s (32 k-points, spin-polarised) on 16 vCPUs, summing to 4.3 min.", "VASP, optB88-vdW single point, 7 runs (16 k-points, spin-polarised, light settings): from 48 s (16 atoms) to 3.8 min (32 atoms) on 32 vCPUs, summing to 11 min.", "The learned potential PET-OMat, finite-difference Hessian to precondition DFT's relaxation, 6 runs: from 8 s to 15 s (both of those: 8 atoms) on 4 vCPUs, summing to 60 s.", "VASP, optB88-vdW relaxation, 4 runs (8 atoms, spin-polarised): from 93 s (16 k-points, 4 steps) to 7.4 min (25 k-points, 8 steps) on 16 vCPUs, summing to 16 min.", "VASP, optB88-vdW relaxation, 2 runs (spin-polarised, 3 steps): 5.3 min (16 atoms, 50 k-points) and 19 min (32 atoms, 25 k-points) on 32 vCPUs (AMD EPYC).", "VASP, optB88-vdW single point with band energies, 2 runs (8 atoms, 100 k-points, spin-polarised): 2.7 min (bands at 64 k-points) and 4.2 min (bands at 150 k-points) on 16 vCPUs (AMD EPYC).", "Together these used 26 vCPU-hours."]}}